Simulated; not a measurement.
{"material": "amorphous SiO₂/largely crystalline HfO₂ with an oxide layer of 75% Ti and 25% W", "family": "dipole layers between amorphous silica and largely crystalline hafnia", "design": {"dopant": "W", "codopant": "Ti", "share": 75}, "added_cations_1e14_per_cm2": {"Ti": 5.44, "W": 1.81}, "method": "Learned potentials made this structure. NEP89 quenched the two films, and PET-MAD relaxed them, and then, with every mass set to 25 u, melted the middle of the stack at 5000 K, held it at 3200 K for 4.5 ps, cooled it to 1400 K in 9 ps and then to 100 K, and relaxed it. r²SCAN at 500 eV (PAW, Γ point, dipole correction) then relaxed it for up to 12 steps, towards 0.12 eV/Å. Atoms tagged 0 stayed where the potentials put them, and those tagged 2 moved as one body. The undoped stacks' and crystalline oxides' values were calculated beforehand in the DFT code, with the same PAW files. A threshold shift is the vacuum step of a blank, which is the same stack with a layer of HfO₂, less this stack's.", "check_against_measurements": "This method missed its check: for six elements, differences between mean shifts were 0.32 V off, where 0.25 was allowed and predicting no change gives 0.44. That supports a large change's direction, and not its size. The other quantities are unchecked. Measured with Ti alone, in other stacks: about +0.25 V for 1 nm of its oxide (Maeng et al., Applied Physics Letters 96, 082905, 2010). No measured shift was compared for W.", "limits": "There is no silicon channel, gate metal or fixed charge, and the layer was put at the interface by hand. The potentials have no explicit long-range electrostatics. PET-MAD's energies favour large dipoles more than r²SCAN's do, so it probably exaggerates differences between layers. The slab's free faces can set its gap. The melt's height is fixed by an assumed volume for each oxide, which the added thickness mostly repeats.", "note": "This is one small glass. Its step scatters from glass to glass by 0.6 to 1.2 V, depending on the layer, so only the mean of many is a prediction. A state's shares are as the DFT code divides it among the atoms, and another division would give other shares.", "zero_of_the_shifts": "The blank only adds HfO₂ to HfO₂, which should shift nothing, yet its vacuum step lies 0.26 ± 0.05 V from that of the stack with no layer, for an unknown cause. So the zero of these shifts is unsure by about that much, and those from the blank were mostly more negative than the measured ones. This layer's mean shift is negative from the blank and positive from the stack with no layer, so the calculation doesn't show which way it moves a threshold.", "threshold_shift_of_all_cells_V": {"mean": -0.244, "standard_error": 0.078, "cells": 125, "mean_from_the_stack_with_no_layer": 0.011}, "r2SCAN": {"vacuum_step_hafnia_less_silica_eV": 0.733, "slab_gap_eV": 3.012, "highest_filled_state_shares": {"O": 0.93, "Si": 0.01, "Hf": 0.04, "Ti": 0.03, "W": 0.0}, "lowest_empty_state_shares": {"O": 0.32, "Si": 0.0, "Hf": 0.04, "Ti": 0.25, "W": 0.39}, "threshold_shift_V": -1.701, "largest_force_left_eV_per_angstrom": 0.086, "dopants": {"Ti": {"effective_coordination_number": 4.62, "oxygen_bond_angstrom": 1.896, "share_of_its_oxygens_on_Si": 0.21, "share_of_its_oxygens_on_Hf": 0.75}, "W": {"effective_coordination_number": 5.21, "oxygen_bond_angstrom": 1.903, "share_of_its_oxygens_on_Si": 0.08, "share_of_its_oxygens_on_Hf": 0.83}}, "Si_O_Si_bridges": 44, "oxygens_on_one_Si": 8, "O_O_bonds": 0}, "structure_from_the_learned_potentials": {"cell_angstrom": [10.5, 10.5, 30.0], "elements": "O O O Si O O Si O O Si Si Si O O Si Si O Si O Si O Si Si Si O O Si O Si O O O Si Si O O Si O O Si O O Si O O O O O O O O O O Si O Si Si O O Si O O O O O O O O Si O O O O Hf Hf O O O O O O O O Hf Hf O O Hf O O O Hf O O O O Hf Hf O O O O Hf O Hf O O O Hf O Hf Hf O O O O O Hf Hf Hf O O O Hf Hf O O Hf O Hf O O O Hf O Hf O O O O Hf O Hf O Ti Ti W O O O O W O O O O O Ti O O O O O O Ti O Ti O Ti O", "tags": "01101111001111000100001000001101110101111011110100001100111001111000101021211221222121121211111111222211122221221211122112212211122222112112221111111111111111111111111111", "positions_angstrom": [[9.99, 1.163, 5.627], [7.482, 3.755, 10.569], [2.247, 9.157, 17.456], [6.334, 0.602, 7.417], [10.438, 8.407, 9.544], [8.838, 4.142, 14.912], [9.378, 5.061, 13.727], [0.314, 9.462, 11.767], [8.33, 4.993, 8.12], [7.31, 4.896, 9.384], [10.463, 1.768, 9.552], [3.73, 7.989, 9.716], [8.222, 9.76, 10.855], [0.512, 2.775, 10.698], [10.016, 8.405, 8.008], [2.273, 7.023, 7.237], [2.165, 5.665, 6.339], [7.678, 6.629, 11.84], [5.89, 4.426, 8.703], [10.462, 2.546, 6.416], [2.137, 4.033, 8.409], [7.879, 7.685, 6.194], [3.952, 4.358, 11.966], [8.198, 4.75, 6.503], [9.816, 9.944, 7.507], [5.176, 10.099, 6.865], [4.969, 8.501, 7.087], [7.59, 0.715, 6.399], [6.686, 2.777, 11.65], [7.386, 6.27, 10.254], [8.616, 7.689, 7.631], [5.229, 3.404, 12.01], [1.03, 3.941, 11.692], [9.189, 9.243, 12.062], [2.608, 6.528, 8.762], [8.163, 5.35, 12.695], [9.007, 10.452, 6.182], [2.523, 3.624, 12.284], [3.779, 4.828, 10.388], [7.649, 0.559, 10.134], [2.882, 9.958, 14.877], [3.49, 7.952, 6.643], [4.728, 7.191, 12.671], [8.904, 7.658, 12.028], [8.916, 1.513, 9.862], [6.456, 1.375, 10.833], [8.546, 9.016, 5.43], [0.057, 4.324, 12.885], [6.987, 0.029, 8.782], [0.841, 7.789, 7.286], [8.214, 6.169, 5.66], [1.482, 3.083, 6.056], [4.189, 7.494, 11.111], [4.56, 9.542, 14.851], [6.249, 7.796, 6.349], [5.566, 3.624, 7.304], [2.418, 5.067, 9.603], [6.331, 7.202, 12.495], [0.897, 0.448, 9.671], [2.477, 4.132, 6.824], [10.492, 2.224, 7.999], [7.789, 0.696, 15.646], [5.815, 10.096, 13.835], [2.487, 8.989, 9.872], [4.17, 5.668, 12.886], [5.664, 2.043, 7.617], [4.088, 3.887, 6.676], [4.992, 8.235, 8.676], [0.939, 9.465, 10.276], [6.736, 4.058, 6.256], [1.21, 5.218, 10.644], [9.41, 3.754, 6.073], [3.62, 0.357, 22.556], [1.1, 8.534, 19.188], [2.207, 5.613, 23.041], [2.546, 2.233, 20.875], [4.96, 9.175, 20.558], [8.828, 2.115, 24.52], [8.83, 9.111, 24.522], [10.09, 2.412, 20.112], [1.092, 0.364, 22.756], [6.343, 3.865, 22.756], [0.77, 9.114, 24.568], [0.489, 4.585, 20.153], [10.124, 0.363, 24.148], [9.652, 5.995, 17.095], [2.384, 1.46, 17.086], [2.208, 9.113, 23.041], [2.202, 5.323, 20.937], [8.829, 5.615, 24.523], [4.858, 0.364, 15.897], [9.616, 0.411, 20.603], [6.454, 3.572, 20.242], [6.578, 5.885, 16.39], [10.038, 8.474, 17.893], [4.306, 0.242, 18.701], [4.004, 7.414, 20.386], [8.296, 4.681, 16.712], [8.871, 7.358, 22.563], [3.578, 9.111, 24.514], [8.872, 0.359, 22.565], [0.769, 2.114, 24.569], [4.473, 1.649, 17.224], [7.7, 9.312, 20.804], [0.522, 1.943, 18.194], [6.344, 0.366, 22.755], [3.618, 3.861, 22.558], [1.09, 3.863, 22.753], [4.871, 7.363, 24.143], [1.145, 0.311, 19.449], [7.46, 9.114, 23.048], [2.206, 2.114, 23.04], [0.034, 0.749, 16.633], [6.017, 2.114, 24.569], [7.641, 6.002, 21.051], [8.942, 0.616, 18.716], [0.013, 9.136, 15.501], [4.871, 0.362, 24.141], [10.124, 3.863, 24.147], [8.812, 10.035, 16.894], [4.992, 1.558, 20.668], [1.093, 7.363, 22.755], [6.344, 7.365, 22.757], [4.313, 3.463, 20.507], [4.871, 3.863, 24.142], [6.018, 5.613, 24.57], [4.933, 8.381, 16.11], [6.274, 0.01, 19.713], [4.996, 7.322, 18.412], [7.458, 2.115, 23.047], [3.576, 2.112, 24.511], [3.578, 5.615, 24.512], [0.771, 5.612, 24.567], [10.123, 7.363, 24.147], [7.537, 6.913, 18.738], [8.764, 7.529, 20.295], [3.62, 7.359, 22.556], [7.729, 1.518, 20.709], [2.428, 8.974, 20.865], [8.868, 3.862, 22.565], [7.459, 5.614, 23.049], [6.018, 9.116, 24.569], [3.266, 0.368, 20.4], [10.477, 6.547, 19.866], [5.058, 4.624, 17.009], [6.716, 5.363, 19.651], [10.324, 7.378, 16.032], [4.189, 8.235, 13.713], [10.21, 9.003, 20.626], [8.139, 8.158, 16.154], [2.606, 7.19, 18.943], [7.924, 2.702, 19.172], [3.738, 5.82, 16.562], [1.098, 3.844, 18.504], [9.962, 6.453, 14.428], [5.012, 3.258, 15.975], [1.502, 7.052, 16.292], [3.548, 7.459, 17.218], [6.807, 4.165, 18.011], [8.672, 4.398, 19.551], [6.518, 1.694, 18.359], [9.031, 2.882, 17.579], [7.392, 2.256, 13.007], [5.006, 5.59, 20.455], [6.611, 7.781, 17.148], [8.733, 10.054, 13.35], [7.315, 0.596, 13.957], [6.964, 9.464, 18.017], [1.72, 10.336, 16.189], [4.231, 3.57, 18.479]]}, "structure_after_r2SCAN": {"cell_angstrom": [10.5, 10.5, 30.0], "elements": "O O O Si O O Si O O Si Si Si O O Si Si O Si O Si O Si Si Si O O Si O Si O O O Si Si O O Si O O Si O O Si O O O O O O O O O O Si O Si Si O O Si O O O O O O O O Si O O O O Hf Hf O O O O O O O O Hf Hf O O Hf O O O Hf O O O O Hf Hf O O O O Hf O Hf O O O Hf O Hf Hf O O O O O Hf Hf Hf O O O Hf Hf O O Hf O Hf O O O Hf O Hf O O O O Hf O Hf O Ti Ti W O O O O W O O O O O Ti O O O O O O Ti O Ti O Ti O", "tags": "01101111001111000100001000001101110101111011110100001100111001111000101021211221222121121211111111222211122221221211122112212211122222112112221111111111111111111111111111", "positions_angstrom": [[9.99, 1.163, 5.627], [7.509, 3.73, 10.529], [2.57, 9.082, 17.33], [6.334, 0.602, 7.417], [10.467, 8.384, 9.533], [8.958, 4.171, 14.941], [9.516, 5.01, 13.716], [0.369, 9.455, 11.747], [8.33, 4.993, 8.12], [7.31, 4.896, 9.384], [10.497, 1.726, 9.536], [3.775, 7.986, 9.748], [8.288, 9.708, 10.795], [0.585, 2.719, 10.657], [10.016, 8.405, 8.008], [2.273, 7.023, 7.237], [2.165, 5.665, 6.339], [7.777, 6.582, 11.846], [5.89, 4.426, 8.703], [10.462, 2.546, 6.416], [2.137, 4.033, 8.409], [7.879, 7.685, 6.194], [4.003, 4.315, 11.922], [8.198, 4.75, 6.503], [9.816, 9.944, 7.507], [5.176, 10.099, 6.865], [4.969, 8.501, 7.087], [7.59, 0.715, 6.399], [6.753, 2.76, 11.646], [7.44, 6.258, 10.253], [8.616, 7.689, 7.631], [5.282, 3.377, 11.952], [1.094, 3.863, 11.68], [9.242, 9.245, 12.04], [2.608, 6.528, 8.762], [8.344, 5.296, 12.626], [9.007, 10.452, 6.182], [2.6, 3.543, 12.214], [3.813, 4.827, 10.351], [7.69, 0.523, 10.132], [3.154, 9.992, 14.751], [3.49, 7.952, 6.643], [4.81, 7.111, 12.663], [8.946, 7.667, 12.043], [8.953, 1.481, 9.855], [6.522, 1.342, 10.857], [8.546, 9.016, 5.43], [0.144, 4.158, 12.9], [6.987, 0.029, 8.782], [0.841, 7.789, 7.286], [8.214, 6.169, 5.66], [1.482, 3.083, 6.056], [4.286, 7.46, 11.102], [4.801, 9.499, 14.763], [6.249, 7.796, 6.349], [5.566, 3.624, 7.304], [2.434, 5.064, 9.604], [6.407, 7.052, 12.519], [0.929, 0.401, 9.602], [2.477, 4.132, 6.824], [10.492, 2.224, 7.999], [8.015, 0.645, 15.605], [6.009, 10.004, 13.678], [2.526, 8.964, 9.894], [4.192, 5.614, 12.851], [5.664, 2.043, 7.617], [4.088, 3.887, 6.676], [4.992, 8.235, 8.676], [0.975, 9.44, 10.262], [6.736, 4.058, 6.256], [1.238, 5.177, 10.66], [9.41, 3.754, 6.073], [3.984, 0.211, 22.432], [1.411, 8.437, 19.051], [2.572, 5.468, 22.917], [2.907, 2.109, 20.753], [5.271, 9.059, 20.45], [9.193, 1.97, 24.397], [9.195, 8.965, 24.398], [10.386, 2.373, 19.966], [1.457, 0.219, 22.632], [6.708, 3.72, 22.632], [1.135, 8.969, 24.444], [0.83, 4.492, 19.976], [10.488, 0.218, 24.024], [10.029, 5.978, 16.96], [2.669, 1.35, 16.966], [2.573, 8.968, 22.918], [2.538, 5.189, 20.793], [9.194, 5.47, 24.399], [5.181, 0.325, 15.765], [10.003, 0.317, 20.496], [6.867, 3.442, 20.154], [6.857, 5.857, 16.351], [10.399, 8.421, 17.698], [4.636, 0.143, 18.578], [4.312, 7.29, 20.246], [8.631, 4.647, 16.819], [9.236, 7.213, 22.44], [3.943, 8.966, 24.39], [9.236, 0.214, 22.441], [1.134, 1.969, 24.445], [4.712, 1.557, 17.127], [8.011, 9.146, 20.708], [0.817, 1.843, 18.062], [6.709, 0.221, 22.632], [3.983, 3.715, 22.434], [1.455, 3.718, 22.629], [5.236, 7.218, 24.019], [1.469, 0.224, 19.347], [7.824, 8.969, 22.925], [2.571, 1.969, 22.917], [0.319, 0.678, 16.49], [6.382, 1.968, 24.446], [8.042, 5.81, 20.927], [9.332, 0.503, 18.611], [0.265, 9.09, 15.303], [5.236, 0.217, 24.018], [10.488, 3.718, 24.023], [9.097, 9.954, 16.78], [5.353, 1.43, 20.546], [1.458, 7.218, 22.631], [6.709, 7.22, 22.634], [4.678, 3.331, 20.411], [5.236, 3.718, 24.018], [6.383, 5.468, 24.446], [5.222, 8.333, 15.992], [6.613, -0.145, 19.635], [5.278, 7.31, 18.302], [7.823, 1.969, 22.924], [3.941, 1.966, 24.388], [3.943, 5.47, 24.389], [1.136, 5.467, 24.444], [10.488, 7.217, 24.023], [7.847, 6.808, 18.646], [9.098, 7.404, 20.214], [3.985, 7.214, 22.433], [8.089, 1.362, 20.592], [2.756, 8.838, 20.723], [9.233, 3.717, 22.441], [7.824, 5.469, 22.926], [6.383, 8.97, 24.445], [3.614, 0.24, 20.284], [10.806, 6.454, 19.71], [5.34, 4.518, 16.921], [7.075, 5.262, 19.523], [10.646, 7.335, 15.868], [4.313, 8.177, 13.684], [10.533, 8.895, 20.49], [8.42, 8.094, 16.027], [2.898, 7.072, 18.8], [8.232, 2.553, 19.052], [4.042, 5.74, 16.47], [1.424, 3.744, 18.33], [10.195, 6.403, 14.274], [5.274, 3.168, 15.868], [1.836, 7.021, 16.03], [3.842, 7.387, 17.109], [7.026, 4.049, 17.898], [8.991, 4.368, 19.18], [6.884, 1.566, 18.254], [9.309, 2.726, 17.436], [7.464, 2.292, 13.006], [5.345, 5.466, 20.291], [6.9, 7.688, 17.006], [8.839, 10.141, 13.276], [7.417, 0.617, 13.96], [7.31, 9.372, 17.933], [1.968, 10.24, 16.065], [4.532, 3.414, 18.384]]}, "run_times": ["melt and quench of 2 cells with the learned potential PET-MAD, 64 runs (170 atoms): 3,708 to 6,446 s each on 4 vCPUs (AMD EPYC).", "r²SCAN relaxation, 128 runs (170 atoms): 111 to 1,023 s each on 16 vCPUs (AMD EPYC, Intel Xeon).", "HSE06 single point, 4 runs (170 atoms): 633 to 946 s each on 16 vCPUs (AMD EPYC, Intel Xeon)."]}